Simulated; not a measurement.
{"formula": "BaPd2As2", "space_group": "I4/mmm", "property": "sound speeds, the Debye temperature, and rough estimates of the thermal conductivity", "method": {"name": "Christoffel's equation for sound, starting from the crystal as relaxed in MS2", "program": "VASP 6.6.1", "run_in": "MS2", "by_quantity": ["Debye temperature, longitudinal speed of sound, transverse speed of sound: MS2, from the elastic constants"], "in_general": "The elastic constants, from strained cells in the ground state's own method, give the speeds and the Debye temperature. Cahill's model gives the conductivity of a glass, and Slack's formula a rough one for the crystal, with no scattering calculated and the anharmonicity guessed from Poisson's ratio. In our test on 51 measured crystals, with r²SCAN's elastic constants, Slack's was typically off by a factor of 2.6, either way. The ground state's own program gives the stresses. Our own scripts fit the elastic constants to them, and apply the published formulas."}, "caution": "Some of these results are doubtful; see the notes after them.", "structure": {"cell": {"a": 4.458, "c": 10.472}, "sites": [["Ba", "2a", 0, 0, 0], ["Pd", "4d", 0, 0.5, 0.25], ["As", "4e", 0, 0, 0.3678]], "relaxed_in": "MS2", "starting_structure": "a calculated one from the Materials Project"}, "values": {"longitudinal_sound_speed_of_a_polycrystal_in_km/s": 3.87, "shear_sound_speed_of_a_polycrystal_in_km/s": 2.16, "Debye_mean_of_the_sound_speeds_in_km/s": 2.38, "highest_sound_speed_in_any_direction_in_km/s": 4.3, "lowest_sound_speed_in_any_direction_in_km/s": 1.72, "acoustic_impedance_of_a_polycrystal_in_MRayl": 30.9, "Debye_temperature_from_the_elastic_constants_in_K": 258, "least_lattice_thermal_conductivity_at_300_K_by_Cahill's_model_in_W/(m_K)": 0.57, "lattice_thermal_conductivity_at_300_K_by_Slack's_formula_in_W/(m_K)": null}, "notes_on_the_results": {"notes": ["Sound, from the elastic constants by VASP's MS2: in a polycrystal 3.87 km/s lengthwise and 2.16 in shear, from a bulk modulus of 70.1 GPa, a shear modulus of 37.3 GPa and a density of 7.98 g/cm³. Its acoustic impedance is 30.9 MRayl.", "The three waves' speeds in km/s are 4.30, 2.37 and 1.85 along a; 3.20, 2.37 and 2.37 along c. Over all directions they range from 1.72 to 4.30.", "Debye temperature: 258 K, from a mean speed of 2.38 km/s, which is over the single crystal's directions and weights the slowest waves most.", "Cahill's model gives 0.57 W/(m K) at 300 K for the conductivity that its lattice would have as a glass, which is roughly the least that it could have.", "In MS2 it is a metal, whose electrons carry and scatter heat, so Slack's estimate is left out.", "A strain moves atoms by up to 0.12 Å, so a constant may depend on the strain's size."]}, "run_times": {"this_calculation": ["The learned potential PET-OMat, finite-difference Hessian to precondition DFT's relaxation, 5 runs (5 atoms): 10 to 15 s each on 4 vCPUs (AMD EPYC), summing to 67 s.", "VASP, MS2 relaxation in a fixed cell for the elastic constants, 4 runs (5 atoms, 15×15×15 k-mesh): from 11 min (3 steps) to 2.3 h (13 steps) on 32 vCPUs, summing to 4.7 h.", "VASP, MS2 relaxation in a fixed cell for the elastic constants (5 atoms, 15×15×15 k-mesh, 2 steps): 6.5 min on 16 vCPUs (Intel Xeon).", "VASP, MS2 single point for the elastic constants (5 atoms, 15×15×15 k-mesh): 3.4 min on 16 vCPUs (AMD EPYC).", "Together these used 152 vCPU-hours."]}}